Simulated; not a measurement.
{"material": "amorphous Co₄₉Ni₃₅B₁₆", "nominal_atomic_percent": {"B": 16.0, "Co": 49.0, "Ni": 35.0}, "how_its_cells_were_made": "The learned potential PET-OMat-S 1.0 cooled 4 melts of about 100 atoms (starting temperature 2800 to 3000 K) at 76 to 82 K/ps, with its pressure corrected to DFT's, to 45% of their starting temperature, and then to 300 K in a few ps. VASP, in r²SCAN at one k-point, with collinear spin from a ferromagnetic start, then relaxed each glass's atoms and volume at 0 K. So fast a quench leaves more disorder than a real glass has, and the composition may really crystallise or unmix.", "cell": "Number 1 of 4. One cell's values scatter about the glass's.", "atoms_in_the_cell": {"B": 16, "Co": 48, "Ni": 34}, "structure": {"method": "A learned potential's quench, relaxed in r²SCAN by VASP.", "cubic_cell_side_angstrom": 9.933, "positions_angstrom": {"B": [[1.78, 7.36, 5.23], [1.24, 0.59, 2.76], [8.87, 8.85, 1.53], [7.8, 7.4, 6.13], [2.01, 6.89, 2.17], [3.74, 5.6, 0.48], [3.22, 1.89, 6.11], [7.05, 8.79, 6.95], [4.34, 4.06, 1.38], [0.19, 2.91, 4.38], [5.88, 5.77, 8.59], [3.95, 5.53, 6.19], [4.44, 1.05, 2.14], [0.12, 5.3, 7.14], [0.65, 0.42, 5.79], [2.47, 7.87, 3.58]], "Co": [[0.03, 3.54, 0.47], [6.92, 0.95, 4.97], [9.36, 3.48, 7.93], [7.2, 4.24, 8.87], [9.3, 5.66, 8.99], [5.23, 1.99, 6.6], [9.5, 0.97, 3.83], [7.35, 3.1, 6.71], [4.16, 9.44, 0.66], [3.47, 2.75, 2.78], [3.47, 8.53, 8.29], [8.35, 2.45, 1.92], [3.66, 3.71, 5.31], [3.0, 9.72, 5.65], [3.11, 9.76, 3.11], [8.81, 8.3, 3.59], [6.0, 2.17, 8.74], [8.17, 4.79, 0.94], [8.31, 6.83, 1.88], [5.86, 9.25, 8.78], [6.1, 2.08, 2.96], [2.34, 1.0, 1.07], [1.6, 9.42, 9.3], [2.46, 3.47, 0.48], [8.85, 9.36, 5.83], [6.52, 8.33, 1.16], [1.23, 8.69, 6.86], [8.08, 6.21, 4.39], [4.78, 4.24, 9.38], [2.46, 7.21, 0.22], [8.82, 7.99, 7.84], [3.23, 6.12, 4.27], [5.78, 7.2, 7.2], [3.41, 3.13, 7.86], [4.03, 7.41, 2.1], [5.15, 9.53, 6.51], [1.5, 4.49, 8.6], [4.48, 1.27, 4.46], [5.53, 9.48, 2.91], [8.28, 2.01, 9.46], [7.11, 4.64, 3.04], [7.72, 0.2, 2.63], [5.92, 5.7, 1.11], [5.8, 5.92, 5.18], [0.71, 6.47, 3.64], [1.22, 6.87, 8.22], [5.42, 4.49, 7.08], [4.86, 7.27, 9.66]], "Ni": [[6.32, 3.32, 1.02], [0.99, 2.57, 2.41], [1.91, 5.53, 6.21], [5.93, 3.47, 4.84], [7.85, 5.62, 6.98], [7.3, 6.93, 9.33], [4.82, 4.77, 3.17], [9.44, 4.46, 5.47], [9.32, 1.9, 6.09], [1.69, 4.17, 4.09], [8.09, 9.5, 9.68], [9.82, 0.69, 1.12], [4.43, 8.17, 4.43], [3.87, 0.86, 8.43], [1.43, 3.25, 6.41], [7.36, 0.75, 7.38], [9.81, 6.91, 5.9], [6.31, 0.83, 0.81], [1.83, 1.07, 7.22], [3.55, 5.87, 8.19], [4.33, 2.1, 0.48], [1.08, 8.63, 1.97], [1.13, 1.95, 9.19], [6.71, 8.44, 4.89], [9.79, 7.83, 0.08], [9.63, 0.36, 8.03], [3.4, 7.43, 6.37], [8.1, 2.88, 4.26], [6.16, 6.99, 3.09], [0.59, 5.79, 1.16], [2.7, 5.1, 2.12], [9.49, 4.48, 2.96], [1.86, 1.63, 4.55], [1.02, 9.03, 4.37]]}}, "density": {"method": "The volume that VASP's r²SCAN gave after the learned potential's quench.", "known_error": "Against 31 measured amorphous metals it was 3% high on average, and its root-mean-square error in a change was 9%.", "g_per_cm3": 8.47}}